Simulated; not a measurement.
{"formula": "RbBr", "space_group": "Fm-3m", "property": "the optical frequencies, with the atoms that move in each", "method": {"name": "lattice dynamics at Γ, starting from the crystal as relaxed in BLYP", "program": "our DFT code", "run_in": "BLYP", "as_run": ["Our DFT code calculated the vibrations at Γ by perturbation theory in BLYP, for the relaxed crystal."], "in_general": "The harmonic frequencies at the zone centre of the primitive cell are calculated in the ground state's own method and magnetic order, for a metal or an insulator. They leave out the longitudinal shift, anharmonicity and the rest of the zone, so they can't show that a crystal is stable. Against 15 or more crystals' measurements, r²SCAN's and HSE06's highest frequency was typically 2 or 3% off, more if soft. Our DFT code gives the force constants, or VASP the forces on displaced atoms, from which our own scripts take them. The scripts impose the crystal's symmetry and the acoustic sum rule, and find the modes."}, "notes": ["Our DFT code calculated the vibrations at Γ by perturbation theory in BLYP, for the relaxed crystal."], "structure": {"cell": {"a": 7.152}, "sites": [["Rb", "4a", 0, 0, 0], ["Br", "4b", 0.5, 0.5, 0.5]], "relaxed_in": "BLYP", "starting_structure": "a measured one from the Crystallography Open Database"}, "values": {"lowest_optical_vibration_at_Γ_in_cm⁻¹": 70, "highest_vibration_at_Γ_without_the_longitudinal_shift_in_cm⁻¹": 70}, "notes_on_the_results": {"notes": ["Optical vibrations at Γ in cm⁻¹: 70 (×3). Its kinetic energy is 52% Br and 48% Rb. In a polar crystal these are the transverse frequencies.", "Each element's frequency in cm⁻¹, if one of its atoms moved in every primitive cell, all in step, with the other atoms held, as a root mean square over sites and directions: Rb 49 and Br 50. The root mean square of all the frequencies at Γ, with the three acoustic ones as zero, is 49 cm⁻¹."]}, "run_times": {"this_calculation": ["Our DFT code, BLYP DFPT Γ-point phonons with their ground state (2 atoms, 5×5×5 k-mesh): 5 s on 4 vCPUs (Intel Xeon)."]}}